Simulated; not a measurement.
{"formula": "Ti4AsPN2", "space_group": "P-6m2", "property": "Bader charges", "method": {"name": "r²SCAN, with Bader's analysis of the density", "program": "our DFT code", "known_error": "In our tests on over 100 crystals, our DFT code's and VASP's mean charges of an element differed by 0.01 e in the median, and by about 0.3 e at most, in perchlorates, where our DFT code's match a calculation with all the electrons."}, "notes": ["A Bader charge is not an oxidation state: in a salt it's usually smaller, and in an alloy it also counts how the atoms share the space.", "Our own script averages the atoms' charges, and gives any maximum of the density on a bond between two like atoms of a non-metal or metalloid to those atoms.", "Electrons between the atoms, as in an electride, count as an atom's unless the density has a maximum there."], "values": {"mean_charges_e": {"Ti": 1.6, "As": -1.24, "P": -1.39, "N": -1.88}, "mean_basin_volumes_Å3": {"Ti": 8.9, "As": 20.8, "P": 19.4, "N": 12.1}}, "structure": {"cell": {"a": 3.174, "c": 11.442}, "sites": [["Ti", "2g", 0, 0, 0.352], ["Ti", "2h", "1/3", "2/3", 0.1597], ["As", "1a", 0, 0, 0], ["P", "1d", "1/3", "2/3", 0.5], ["N", "2i", "2/3", "1/3", 0.2543]], "relaxed_in": "r²SCAN", "starting_structure": "a calculated one from the Open Quantum Materials Database"}, "ground_state": {"method": "r²SCAN", "program": "our DFT code", "energy_above_hull_meV_per_atom": 90, "magnetic_order": "none"}, "run_times": {"this_property": ["Our DFT code, r²SCAN single point with Bader charges (8 atoms, 1,280 k-points): 21 s on 4 vCPUs (AMD EPYC)."]}}